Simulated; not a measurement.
{"formula": "CeO2", "space_group": "Fm-3m", "property": "a dopant's or impurity's charge states, levels and formation energy", "of": {"defect": "interstitial Na"}, "series": ["Guests between the atoms in CeO2 (Fm-3m)", "Na between the atoms in different crystals"], "results": {"r²SCAN": {"method": {"name": "r²SCAN supercell at one k-point, searched from several starting structures in PBEsol, corrected for its size, and set against HSE06's band edges, with the energies of the states that are stable or nearly so from a larger supercell of 117 atoms", "program": "VASP 6.6.1 for the supercells and the alignment of the band edges, and our DFT code for the host's permittivities, gap in HSE06 and competing phases, with our own scripts for the search, the relaxations and the size correction", "known_error": "As it's run here, against 10 measured levels of interstitials (all in Si or Ge), this method was 0.08 eV off on average, or 7% of the gap (18% at worst), where guessing mid-gap is 27% off. Any that it didn't find in the gap (2) count as at its edge. That passed our mark. The tests of the method as it's run here weren't blind: the calculation, and our rules for which values count, were refined after results on those cases had been seen, though nothing was fitted to them. Formation energies were checked only for 8 interstitial 3d metals in Si, and were 0.43 eV (16%) from measured ones on average, and mostly too low.", "formation_energies": "They are VASP's, all raised by 0.06 eV, which is our DFT code's difference from it on single points at a charge of +1, each with its own elements. That is because VASP's PAW files here are lighter."}, "values": {"host_band_gap_in_HSE06_eV": 3.63, "stable_charges": [1], "further_charges_may_be_stable": true, "transition_levels": [], "formation_energy_with_fermi_level_at_valence_band_top_eV": {"+1": -1.42}, "formation_energy_with_fermi_level_in_mid_gap_eV": 0.39, "growth_for_these_energies": {"favours_the_defect": "most", "chemical_potentials_from_elements_at_0_K_eV": {"Na": -0.8}, "in_equilibrium_with": ["solid Na₂CeO₃ from the Materials Project", "solid Ce₁₁O₂₀ from the Materials Project"]}}, "bader_charges": {"method": "Bader's partition of r²SCAN's density in our DFT code, on VASP's structures and spins, in units of e. They are usually much smaller than formal charges.", "by_the_cell's_charge": {"+1": {"guest": 0.84, "nearest_neighbours": [{"element": "Ce", "count": 6, "mean_charge": 2.39, "in_the_perfect_crystal": 2.41}, {"element": "O", "count": 8, "mean_charge": -1.22, "in_the_perfect_crystal": -1.2}]}}}, "second_code": {"method": "Our DFT code repeated the stable states in r²SCAN as single points on VASP's structures and spins, with its own PAW files and its own energies of the elements. It then searched each for a lower electronic state, with the spin free and the atoms held. The structures, the band edges, any change in a larger supercell and any hydrogen-like estimate are taken from the first calculation, so those aren't checked. For a localised carrier only the closed shell at its structure was repeated, since its energy is taken from that.", "formation_energy_from_the_elements_in_mid_gap": {"VASP_eV": -0.46, "dft_eV": -0.4, "difference_as_percent": 13.0}, "search_by_charge": {"+1": "It found no state more than 0.05 eV lower."}}}, "HSE06": {"method": {"name": "HSE06 supercell at one k-point, with the atoms relaxed from where r²SCAN left them after a search in PBEsol, and corrected for its size, with r²SCAN's changes of energy in a larger supercell of 117 atoms", "program": "Our DFT code, after the semilocal runs in VASP 6.6.1, with our own scripts for the search, the relaxations and the size correction", "known_error": "As it's run here, against 9 measured levels of interstitials (all in Si or Ge), this method was 0.13 eV off on average, or 12% of the gap (28% at worst), where guessing mid-gap is 26% off. Any that it didn't find in the gap (2) count as at its edge. That missed our pass mark, since it lacked over a fifth of the levels. It gave no value for 1 more. The tests of the method as it's run here weren't blind: the calculation, and our rules for which values count, were refined after results on those cases had been seen, though nothing was fitted to them."}, "values": {"host_band_gap_eV": 3.63, "stable_charges": null, "transition_levels": [{"charges": "+1/0", "above_valence_band_eV": null, "below_conduction_band_eV": null}]}}, "DD-RSH-CAM": {"method": {"name": "DD-RSH-CAM supercell at one k-point, with the atoms relaxed from where r²SCAN left them after a search in PBEsol, and corrected for its size, with r²SCAN's changes of energy in a larger supercell of 117 atoms", "program": "Our DFT code, after the semilocal runs in VASP 6.6.1, with our own scripts for the search, the relaxations and the size correction", "known_error": "As it's run here, against 9 measured levels of interstitials (all in Si or Ge), this method was 0.23 eV off on average, or 20% of the gap (54% at worst), and mostly too high, where guessing mid-gap is 26% off. Any that it didn't find in the gap (2) count as at its edge. That missed our pass mark, since it lacked over a fifth of the levels. It gave no value for 1 more. The tests of the method as it's run here weren't blind: the calculation, and our rules for which values count, were refined after results on those cases had been seen, though nothing was fitted to them."}, "values": {"host_band_gap_eV": 5.13, "stable_charges": null, "transition_levels": [{"charges": "+1/0", "above_valence_band_eV": null, "below_conduction_band_eV": null}]}}}, "agreement": "This defect has settled charges or levels only in r²SCAN, so no other functional confirms them.", "formation_energy_from_the_elements_in_mid_gap": {"about": "The guest comes from its element at 0 K, and any atom that it replaces returns to its own, so no compound limits their chemical potentials. The Fermi level is in the middle of HSE06's gap, and each method has its own lowest charge there. The elements have r²SCAN's structures and magnetic orders in each method, but for weak moments and moves worth under 0.05 eV, and any change that r²SCAN found in a larger supercell is added in each. Unless it's noted otherwise, the r²SCAN and rev-vdW-DF2 values are VASP's, shifted by our DFT code's difference from it on single points in r²SCAN. The HSE06 value comes from the same code and supercells as its levels, with no dispersion forces. The rev-vdW-DF2 value comes from single points in VASP on r²SCAN's structures and spins, at each charge within 0.5 eV of the lowest in r²SCAN. HSE06's and rev-vdW-DF2's formation energies haven't been checked against measurements.", "r²SCAN": {"program": "VASP, shifted towards our DFT code", "charge": 1, "energy_eV": -0.4}, "HSE06": {"program": "our DFT code", "charge": 1, "energy_eV": -0.33, "by_charge_with_fermi_level_at_valence_band_top_eV": {"+1": -2.14}}, "rev-vdW-DF2": {"program": "VASP, shifted towards our DFT code", "charge": 1, "energy_eV": -0.12}, "agreement": {"on_the_sign": "they agree", "spread_eV": 0.28, "spread_as_percent_of_the_mean_size": 99}}, "explaining_quantities": {"about": "These are for the first supercell, and the charges that came out stable, except those whose energy is only an estimate. Each functional relaxes from the last one's structure, and stops once it's predicted to gain under 8 meV more (16 in r²SCAN, after its first step), so distances may be a few hundredths of an Å off its own minimum, or still the last one's. One k-point can split bonds that should be equal, by as much as 6% for a soft centre in a narrow gap, and so a splitting of that size doesn't show a real distortion. A guest's move off its site may be false too. Orbitals are Kohn–Sham ones at the supercell's one k-point, which misses the band edges, and count from that functional's own valence-band top with no correction for the cell's charge, so they aren't transition levels. The nearest atoms needn't all be bonded.", "host_band_edges_on_r²SCAN's_structure_with_the_mean_potentials_aligned": {"r²SCAN": {"valence_band_top_eV": 0.0, "conduction_band_bottom_eV": 2.16}, "HSE06": {"valence_band_top_eV": -0.56, "conduction_band_bottom_eV": 3.07}}, "host_static_permittivity_in_r²SCAN_principal_values": [28.2, 28.2, 28.2], "r²SCAN": {"moments_and_shares": "within VASP's atomic spheres", "by_charge": {"+1": {"no_atom_moved_in_this_functional": true, "nearest_atoms_Å": {"O": [2.35, 2.35, 2.35, 2.35, 2.35, 2.35, 2.35, 2.35], "Ce": [2.83, 2.83, 2.83, 2.83]}, "largest_move_of_a_host_atom_Å": 0.11, "the_cell's_moment_μB": 0, "highest_filled_orbital": {"eV": -0.21, "percent_on_the_guest": 0}, "lowest_empty_orbital": {"eV": 2.2, "percent_on_the_guest": 0}}, "0": {"is_settled": false, "nearest_atoms_Å": {"O": [2.35, 2.35, 2.36, 2.36, 2.36, 2.36, 2.36, 2.36], "Ce": [2.82, 2.82, 2.83, 2.83]}, "largest_move_of_a_host_atom_Å": 0.13, "percent_of_the_trapped_carrier_on_the_guest": 0}}}, "HSE06": {"moments_and_shares": "Hirshfeld's and Voronoi's, in our DFT code", "by_charge": {"+1": {"is_settled": false, "nearest_atoms_Å": {"O": [2.35, 2.35, 2.35, 2.35, 2.35, 2.35, 2.35, 2.35], "Ce": [2.84, 2.84, 2.84, 2.84]}, "largest_move_of_a_host_atom_Å": 0.13, "the_cell's_moment_μB": 0, "highest_filled_orbital": {"eV": -0.23, "percent_on_the_guest": 0}, "lowest_empty_orbital": {"eV": 3.7, "percent_on_the_guest": 0}}, "0": {"is_settled": false, "nearest_atoms_Å": {"O": [2.37, 2.37, 2.37, 2.37, 2.37, 2.37, 2.37, 2.37], "Ce": [2.83, 2.84, 2.84, 2.84]}, "largest_move_of_a_host_atom_Å": 0.13, "the_cell's_moment_μB": 1, "moment_on_the_guest_μB": 0.0, "highest_filled_orbital": {"eV": 2.81, "percent_on_the_guest": 0}, "lowest_empty_orbital": {"eV": 3.68, "percent_on_the_guest": 0}}}}, "DD-RSH-CAM": {"moments_and_shares": "Hirshfeld's and Voronoi's, in our DFT code", "by_charge": {"+1": {"is_settled": false, "nearest_atoms_Å": {"O": [2.35, 2.35, 2.35, 2.35, 2.35, 2.35, 2.35, 2.35], "Ce": [2.84, 2.84, 2.85, 2.85]}, "largest_move_of_a_host_atom_Å": 0.13, "the_cell's_moment_μB": 0, "highest_filled_orbital": {"eV": -0.27, "percent_on_the_guest": 0}, "lowest_empty_orbital": {"eV": 5.16, "percent_on_the_guest": 0}}, "0": {"is_settled": false, "nearest_atoms_Å": {"O": [2.37, 2.37, 2.37, 2.37, 2.37, 2.37, 2.38, 2.38], "Ce": [2.82, 2.84, 2.84, 2.85]}, "largest_move_of_a_host_atom_Å": 0.14, "the_cell's_moment_μB": 1, "moment_on_the_guest_μB": 0.0, "highest_filled_orbital": {"eV": 1.92, "percent_on_the_guest": 0}, "lowest_empty_orbital": {"eV": 5.15, "percent_on_the_guest": 0}}}}}, "structure": {"host": {"relaxed_in": "r²SCAN", "relaxed_by": "our DFT code", "cell": {"a": 5.438}, "sites": [["Ce", "4a", 0, 0, 0], ["O", "8c", 0.25, 0.25, 0.25]], "starting_structure": "a measured one from the Crystallography Open Database"}, "defect_in_r²SCAN": {"supercell_vectors_Å": [[-2.719, 5.438, 8.156], [8.156, 5.438, 2.719], [-8.156, 5.438, -2.719]], "the_16_nearest_atoms_from_the_guest_by_charge_Å": {"+1": [["O", -1.35, 1.35, -1.36], ["O", -1.36, -1.35, 1.35], ["O", 1.35, 1.35, 1.36], ["O", 1.36, 1.35, -1.35], ["O", -1.35, -1.35, -1.36], ["O", -1.36, 1.35, 1.35], ["O", 1.36, -1.35, -1.35], ["O", 1.35, -1.35, 1.36], ["Ce", 0.0, 2.83, 0.0], ["Ce", 0.0, -2.83, 0.0], ["Ce", -2.83, 0.0, 0.0], ["Ce", 0.01, 0.0, -2.83], ["Ce", 2.83, 0.0, 0.0], ["Ce", 0.0, 0.0, 2.83], ["O", 1.36, 4.09, -1.35], ["O", -1.35, 4.09, -1.36]], "0, not settled": [["O", 1.39, -1.38, -1.31], ["O", 1.39, 1.38, -1.3], ["O", -1.38, 1.38, -1.31], ["O", -1.39, -1.38, -1.31], ["O", -1.36, -1.35, 1.38], ["O", 1.35, 1.35, 1.39], ["O", 1.35, -1.35, 1.39], ["O", -1.36, 1.35, 1.38], ["Ce", -0.01, -2.82, 0.01], ["Ce", -0.01, 2.82, 0.01], ["Ce", 2.83, 0.0, 0.01], ["Ce", -2.83, 0.0, 0.0], ["Ce", 0.0, 0.0, -2.83], ["Ce", -0.01, 0.0, 2.84], ["O", 1.35, -4.09, -1.34], ["O", 1.35, 4.09, -1.34]]}}}, "notes": {"on all the methods": ["Charges from +1 to −1 were calculated, in a supercell of 60 atoms whose images lie 10.2 Å apart. There, at one mean-value k-point, away from Γ, VASP relaxed eight defect structures with PBEsol, and then, with r²SCAN, the best at each charge that the defect held. A relaxation stops, often at its first step in the second functional, once it is predicted to gain under 4 meV more in the first or 8 meV in the second (16 after its first step), and that gain is counted. One that runs out of steps may have up to 50 meV left. The size correction (after Kumagai and Oba) uses a static permittivity of 28. Of the structures in PBEsol, 4 began from random places, at a charge of +1. Where PBEsol left other forms near the best there, the lowest few were relaxed in r²SCAN too. That stage found no clearly lower state that is counted.", "Much of the conduction-band bottom lies on Ce, whose 4f levels r²SCAN misplaces, so the defect's levels are less sure than usual.", "Only its likeliest places and some random ones were calculated, so a lower one may have been missed.", "A guest that takes a host atom's site, and leaves that atom between the others, can count as this defect too, but the search often misses such forms. The values aren't compared with those of the two as separate defects, which may cost less.", "Only the nearest neighbours are listed, so longer bonds may be left out.", "Every value leaves out spin–orbit coupling, which in r²SCAN narrows the host's gap by 0.07 eV (3%).", "The host was relaxed with its symmetry kept. On a coarser k-mesh that both codes took, VASP's gap with the supercell's PAW files differs from our DFT code's in HSE06 by −0.149 eV (−4.1%), and in DD-RSH-CAM by −0.248 eV (−4.8%). The conduction-band bottom is set by our DFT code's gap, so depths below it from VASP's cells would change by as much against VASP's own.", "DD-RSH-CAM's share of exact exchange comes from the electronic permittivity in r²SCAN, and wasn't made self-consistent. Fitted to the screening in the random-phase approximation on r²SCAN's bands, its inverse range is 1.46 Å⁻¹.", "The search can still miss a lower structure. In 91 settled defects of a random sample, twelve further random starting structures at each charge that they held lowered the least energy at some Fermi level by over 0.1 eV in 11, in r²SCAN's first supercell. The median of those falls was 0.4 eV (17% of the gap), and the largest 1.9 eV. Counting unstable charges too, 27 of 424 states fell by over 0.1 eV. This record's values include no such further random structures.", "To scale any error here, 0.1 eV is 2.8% of this crystal's gap in HSE06. The tests and other runs of ours that the methods' notes cite mostly used earlier builds of the programs."], "on r²SCAN": ["Aligned by the mean electrostatic potential, HSE06's valence-band top lies 0.56 eV below r²SCAN's, and its conduction-band bottom 0.91 eV above r²SCAN's, whose gap is 2.16 eV with the supercell's settings. Unless it is said below, a deep level stays put while those edges move, so its depth changes by that edge's shift.", "With r²SCAN, VASP also relaxed the states that are stable or nearly so in a larger supercell, of 117 atoms whose images lie 12.8 Å apart, and corrected them likewise. That changed their energies by 0.00 eV at +1 and +0.01 eV at 0 with the electron trapped. The results include those changes, while the structures and the relaxation that follows a capture are the first cell's. Any other charge takes the change of the nearest one that was repeated without a trapped carrier. Counting from the valence-band top, the first cell alone gave (+1/0) at 3.28 eV. Not all of that is settled.", "It isn't known whether the defect can turn negative.", "At a charge of +1, it has 8 O at 2.35 Å and 6 Ce at 2.83 Å. At a charge of 0 the defect has the localised electron. 87% of its orbital is on one Ce. The Ce's 8 bonds to O, of 2.30 to 2.42 Å, lengthen by 0.06 Å.", "From its element at 0 K, whatever else that would form, it costs 0.80 eV less.", "The following capture's numbers are only for information, and aren't settled, since the energy of one of its two charges isn't. At a charge of 0 the defect can capture a hole from the valence-band top, which frees 3.28 eV. The atoms then move, by 0.8 amu^½ Å in mass-weighted distance, and give 0.47 eV to phonons, so the emission peaks at 2.82 eV. Of that relaxation, 0.21 eV is the correction for the cell's size, mostly for the ions' polarisation beyond it. The motion and its forces are only those within the cell. By the forces that set off that motion, the phonons' mean energy is 64 meV, and so the Huang–Rhys factor is 7.3. That makes the band 0.41 eV wide at half its height in the cold, and 0.44 eV at 300 K. The two states' parabolas cross 4.2 eV up, which is the classical barrier to capture without light. Any error in HSE06's gap passes into these energies.", "An electron traps itself beside it by 0.34 eV, and in the perfect crystal by 0.25 eV, so the defect hardly binds it, and the energy and levels at a charge of 0 aren't counted.", "These numbers aren't settled, and are only for information. With the Fermi level at the valence-band top, the formation energy came out at 1.86 eV at a charge of 0. A localised carrier's energy is from an orbital of the distorted cell without it, and moves with its band edge from r²SCAN to HSE06. Counted from the valence-band top, the runs put the level (+1/0) at 3.29 eV.", "O₂ is taken as no richer than at 1000 K and 1 bar, and all else is at 0 K. With the Fermi level less than 1.42 eV above the valence-band top its energy is below zero, so it would form until it had pushed the Fermi level back.", "HSE06 often makes so wide a gap too narrow, by a few tenths of an eV or, in the widest, by over 2 eV, so levels may lie further from one edge or both than is given, and one just inside the true gap may be missed. The edges' error also passes into the formation energies of charged states, and of those with a shallow or localised carrier.", "The chemical potentials rest on energies at 0 K in r²SCAN, by our DFT code, of the elements, the host and any competing phases, each relaxed within its symmetry and searched for lower magnetic states in small cells. Those phases were picked from lists of known and predicted crystals by earlier calculations and learned potentials' estimates, so one may have been missed. Unmeasured cells that seem to be only the host with a little of the guest weren't counted.", "The potentials depend on a compound of which our lists have no measured structure. If it isn't really so stable, the defect would usually cost less."], "on HSE06": ["Our DFT code then relaxed the perfect cell and two of the defect's structures in HSE06, on the same lattice. The perfect cell's atoms hardly moved. The valence-band top is the perfect cell's highest level, moved by HSE06's step from its k-point to the true top, and the gap of 3.6 eV is HSE06's by our DFT code.", "The study in r²SCAN has these doubts. An electron traps itself beside it by 0.34 eV, and in the perfect crystal by 0.25 eV, so the defect hardly binds it, and the energy and levels at a charge of 0 aren't counted. The hybrid started only from its structures, so a level beside a charge of 0 isn't settled here either.", "At each structure's end our DFT code searched for a lower electronic state, with the net spin free. The atoms were held in that search, so it can miss a state that is lower only once they have moved. For the states that count it found none more than 0.03 eV lower.", "With r²SCAN, VASP also relaxed the states that are stable or nearly so in a larger supercell, of 117 atoms whose images lie 12.8 Å apart, and corrected them likewise. That changed their energies by 0.00 eV at +1 and +0.01 eV at 0. HSE06 wasn't run in that cell, and its energies at those charges are given the same changes. Any other charge takes the change of the nearest one that was repeated without a trapped carrier. Where its own electron is spread and not trapped, that state takes the change of the one without it.", "As the Fermi level rises through the gap, the defect's charge seems to go from +1 to 0. (+1/0) isn't settled, and came out 3.10 eV above the valence-band top and 0.53 eV below the conduction-band bottom. No negative state was found to be stable in the gap (but no starting structure put a second electron into the first one's distortion).", "Counting from the valence-band top, the study from r²SCAN's energies, in the same gap, has (+1/0) at 3.28 eV. That study's energy at a charge of 0 isn't plain r²SCAN's, whose self-interaction tends to spread a carrier. The trapped electron's energy is taken from its orbital, as calculated in the same structure without that carrier. Not all of that study's levels are settled.", "At a charge of +1, it has 8 O at 2.35 Å and 6 Ce at 2.84 Å. At a charge of 0, with one unpaired electron and 90% of the atoms' spin on one Ce, it has 8 O at 2.37 Å and 6 Ce at 2.83 to 2.86 Å.", "The defect's own relaxation in HSE06 gained 0.01 eV at +1 and 0.06 eV at 0. With self-interaction taken out, the study in r²SCAN traps an electron 0.34 eV from the conduction-band bottom, at a charge of 0. Methods can differ by half an eV or more on such a carrier, even on one structure.", "The following capture's numbers are only for information, and aren't settled, since its level isn't. At a charge of 0 the defect can capture a hole from the valence-band top, which frees 3.10 eV. The atoms then move, by 1.2 amu^½ Å in mass-weighted distance, and give 0.80 eV to phonons, so the emission peaks at 2.29 eV. Of that relaxation, 0.25 eV is the correction for the cell's size, mostly for the ions' polarisation beyond it. The motion and its forces are only those within the cell. By the forces that set off that motion, the phonons' mean energy is 64 meV, and so the Huang–Rhys factor is 12. That makes the band 0.53 eV wide at half its height in the cold, and 0.58 eV at 300 K. The two states' parabolas cross 1.6 eV up, which is the classical barrier to capture without light. Any error in HSE06's gap passes into these energies.", "HSE06 often makes so wide a gap too narrow, by a few tenths of an eV or, in the widest, by over 2 eV, so levels may lie further from one edge or both than is given, and one just inside the true gap may be missed."], "on DD-RSH-CAM": ["Our DFT code then relaxed the perfect cell and two of the defect's structures in DD-RSH-CAM, on the same lattice. The perfect cell's atoms hardly moved. The valence-band top is the perfect cell's highest level, moved by DD-RSH-CAM's step from its k-point to the true top, and the gap of 5.1 eV is DD-RSH-CAM's by our DFT code. DD-RSH-CAM's share of exact exchange falls from 100% at short range to 15% at long range, which is the inverse of the crystal's electronic permittivity, and is half way between at 0.3 Å. Where a band edge is made of f levels, DD-RSH-CAM's gap can be far too wide. In our tests of CeO₂ and ThO₂, whose f shells are empty, it is 5.0 and 7.3 eV, where HSE06 gives 3.6 and 6.1.", "The study in r²SCAN has these doubts. An electron traps itself beside it by 0.34 eV, and in the perfect crystal by 0.25 eV, so the defect hardly binds it, and the energy and levels at a charge of 0 aren't counted. The hybrid started only from its structures, so a level beside a charge of 0 isn't settled here either.", "At each structure's end our DFT code searched for a lower electronic state, with the net spin free. The atoms were held in that search, so it can miss a state that is lower only once they have moved. For the states that count it found none more than 0.03 eV lower.", "With r²SCAN, VASP also relaxed the states that are stable or nearly so in a larger supercell, of 117 atoms whose images lie 12.8 Å apart, and corrected them likewise. That changed their energies by 0.00 eV at +1 and +0.01 eV at 0. DD-RSH-CAM wasn't run in that cell, and its energies at those charges are given the same changes. Any other charge takes the change of the nearest one that was repeated without a trapped carrier. Where its own electron is spread and not trapped, that state takes the change of the one without it.", "As the Fermi level rises through the gap, the defect's charge seems to go from +1 to 0. (+1/0) isn't settled, and came out 3.52 eV above the valence-band top and 1.62 eV below the conduction-band bottom. No negative state was found to be stable in the gap (but no starting structure put a second electron into the first one's distortion).", "Counting from the valence-band top, the study from r²SCAN's energies, in HSE06's gap of 3.6 eV, has (+1/0) at 3.28 eV. That puts (+1/0) 0.34 eV below HSE06's conduction-band bottom. That study's energy at a charge of 0 isn't plain r²SCAN's, whose self-interaction tends to spread a carrier. The trapped electron's energy is taken from its orbital, as calculated in the same structure without that carrier. Not all of that study's levels are settled.", "At a charge of +1, it has 8 O at 2.35 Å and 6 Ce at 2.85 Å. At a charge of 0, with one unpaired electron and 98% of the atoms' spin on one Ce, it has 8 O at 2.37 Å and 6 Ce at 2.82 to 2.87 Å.", "The defect's own relaxation in DD-RSH-CAM gained 0.02 eV at +1 and 0.13 eV at 0. With self-interaction taken out, the study in r²SCAN traps an electron 0.34 eV from the conduction-band bottom, at a charge of 0. Methods can differ by half an eV or more on such a carrier, even on one structure.", "The following capture's numbers are only for information, and aren't settled, since its level isn't. At a charge of 0 the defect can capture a hole from the valence-band top, which frees 3.52 eV. The atoms then move, by 1.3 amu^½ Å in mass-weighted distance, and give 0.99 eV to phonons, so the emission peaks at 2.53 eV. Of that relaxation, 0.26 eV is the correction for the cell's size, mostly for the ions' polarisation beyond it. The motion and its forces are only those within the cell. By the forces that set off that motion, the phonons' mean energy is 65 meV, and so the Huang–Rhys factor is 15. That makes the band 0.60 eV wide at half its height in the cold, and 0.65 eV at 300 K. The two states' parabolas cross 1.6 eV up, which is the classical barrier to capture without light. Any error in DD-RSH-CAM's gap passes into these energies."]}, "run_times": ["HSE06 single point, with a search for lower states, in our DFT code, 2 runs (60 to 61 atoms): 181 to 368 s each on 8 vCPUs (AMD EPYC).", "HSE06 relaxation, with a search for lower states, in our DFT code, 3 runs (60 to 61 atoms): 157 to 2,349 s each on 8 vCPUs (AMD EPYC, Intel Xeon).", "HSE06 band edges of the host in our DFT code (3 atoms): 9 s on 16 vCPUs (AMD EPYC).", "DD-RSH-CAM single point, with a search for lower states, in our DFT code, 2 runs (60 to 61 atoms): 804 s each on 8 vCPUs (AMD EPYC, Intel Xeon).", "DD-RSH-CAM relaxation, with a search for lower states, in our DFT code, 3 runs (60 to 61 atoms): 226 to 5,481 s each on 8 vCPUs (AMD EPYC).", "DD-RSH-CAM band edges of the host in our DFT code (3 atoms): 10 s on 16 vCPUs (AMD EPYC).", "HSE06 single point of a reference in our DFT code (1 atoms): 18 s on 8 vCPUs (AMD EPYC).", "r²SCAN single point, with a search for lower states, in our DFT code, 3 runs (60 to 61 atoms): 39 to 41 s each on 8 vCPUs (AMD EPYC).", "r²SCAN single point of a reference in our DFT code (1 atoms): 4 s on 8 vCPUs (AMD EPYC)."]}